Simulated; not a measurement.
{"film": "amorphous Ga–Zn oxide (Ga:Zn = 1:1)", "defect": "an oxygen vacancy", "method": "Plane-wave PAW DFT in VASP 6.6.1, with the potentials In_d, Ga_d_GW, Zn, O and H, at 450 eV, in a periodic amorphous cell of about 72 metal atoms, made self-consistent at the one k-point (¼, ¼, ¼). Each run begins with a rough one in PBEsol, which in a charged cell gives a BRMIX warning, as it starts from neutral atoms. Every run is a single point at a structure that r²SCAN relaxed in our DFT code, in a cell that a learned potential had quenched. A defect's structure is a minimum from a search about one site. It needn't be the lowest there, nor its charge the stable one. The cell has one defect for about 100 O, and a uniform background cancels any charge. Its O are matched to the perfect film's by the least movement, which also names any vacant site, and a distance from the defect is from the nearest of that site and its H. r²SCAN and LAK are meta-GGAs, and HSE06 is a screened hybrid. A hyperfine coupling, as ESR or ENDOR sees it, is between the cell's one unpaired electron and a nucleus, with the atoms at rest, scalar relativity and no spin–orbit coupling. It has an isotropic (Fermi contact) part and a dipolar one, and its principal values include both. The core's polarisation is included for O, and left out for the metals. The nuclear g-factors are 5.586 for ¹H, −0.758 for ¹⁷O, 1.231 for ¹¹⁵In, 1.344 for ⁶⁹Ga and 0.350 for ⁶⁷Zn, from PySCF's table. An atom's spin is that within its own sphere, so the atoms' spins add up to less than one, and H's small sphere holds only about 37% of a neutral H atom's. The spread is the share of the atoms over which the spin lies, by the participation ratio of their spins' sizes. The pattern's standard deviation is that in field of all the ESR lines together, resolved splittings included, from the couplings of all the cell's In, Ga and H, taken as those isotopes, over all directions, at a g of 2 and in a much greater field. It isn't one line's width, and where one nucleus gives most of it, ESR may see separate lines. In, Ga and Zn count as bonded to O within 2.65, 2.35 and 2.5 Å, and to H within 2.45, 2.2 and 2.25, and H to O within 1.3.", "film's_making": "The film is modelled by 8 cubic, periodic and stoichiometric cells of 162 atoms, with no surface and no hydrogen of their own. A learned potential cooled each from a melt, at 10 K/ps from 1,900 to 700 K, at no pressure. r²SCAN relaxed the cells to zero pressure, though a cube keeps a shear stress of about 1 GPa, and aged them: it put a vacancy (neutral, and +2) or a proton at each O, or a hydride beside each metal atom, relaxed, undid that and relaxed again, and kept any form that was over 0.04 eV lower with no O–O or metal–metal bond. A wider search can still find lower ones. A sputtered or ALD film isn't made so, and its structure may differ.", "known_errors": "Such a form is almost never the stable one, and many sites have none. Of about 2,100, 99% lay over the mean of the two neighbouring charges in HSE06, and a neutral H atom by 1.7 to 3.2 eV. In eight small radicals in r²SCAN, each element's largest principal values were on average within 3% of those of PySCF with all electrons. In another, whose spin lies in a p orbital of O, r²SCAN's isotropic part there was 50% too large, and HSE06's 4%. At a Zn with spin in its d shell, the core's term that is left out can exceed the isotropic coupling. In six defects' cells in r²SCAN, four k-points moved the largest isotropic coupling by at most 3%, though in three the gap closed, so a larger cell, which wasn't tried, might not hold the electron so. LAK's and HSE06's values are at r²SCAN's structure, and would differ at their own. No second code has repeated a film.", "lab_check": "Against the largest principal values at ten nuclei, of interstitial Zn in ZnSe, H in CaF₂, muonium in MgO and the radicals ZnH, GaO and InO, HSE06's median miss was 5%, with eight within 30%, which passes our bars of 15% and three quarters. r²SCAN's was 5%, and LAK's 6%. But the only Ga and In among them, in GaO and InO, were 46 and 68% too small in HSE06, 30 and 44% in r²SCAN, and 10 and 12% in LAK. We found no measured coupling of a vacancy, or in a film.", "series": "Hyperfine couplings: oxygen vacancies in amorphous Ga–Zn oxide (Ga:Zn = 1:1)", "cell": {"name": "cell 7, site 150", "atoms_with_no_defect": "Ga36 Zn36 O90", "side_Å": 12.69, "film's_density_g/cm³": 5.17}, "charge": "+1", "metals_about_the_vacant_site_in_the_perfect_film": "Zn4", "atoms_within_4_Å_of_the_defect_or_described_below,_by_their_numbers_in_this_cell,_xyz_in_Å": "the vacant site: 0.00 0.00 0.00; Zn 55: -0.43 -0.67 -1.70; Zn 68: 1.77 0.60 -0.37; Zn 49: -0.27 -1.97 0.80; O 159: 0.90 2.23 0.53; O 108: -1.62 -1.15 1.81; O 147: 0.06 -2.58 -1.01; Zn 36: -0.99 2.38 1.07; O 88: 2.58 -1.21 -0.19; O 160: -0.93 2.55 -1.50; Ga 20: -3.04 -0.12 1.34; O 138: -0.22 0.35 -3.32; Ga 0: 1.91 -2.68 -1.07; O 107: -3.45 -0.22 -0.44; O 94: -2.68 1.70 1.57; O 111: 1.14 -2.94 1.72; O 148: -1.95 -1.72 -2.53; O 129: 3.35 1.26 -1.24; Ga 32: -0.33 2.13 -3.20; Ga 34: 0.46 3.76 -0.93; Ga 3: 1.77 2.87 2.08; O 133: -0.30 2.62 2.99; Zn 52: -1.18 -3.55 -2.28", "electrons": "one more than O²⁻, OH⁻, H⁻ and H₂ need", "spin's_spread": {"r²SCAN": 0.055, "LAK": 0.055, "HSE06": 0.049}, "atom_with_the_most_spin_in_its_sphere": {"r²SCAN": "Zn 55", "LAK": "Zn 55", "HSE06": "Zn 55"}, "nuclei,_which_are_any_H_and_the_atoms_with_the_most_spin_or_contact_density": [{"nucleus": "⁶⁷Zn of atom 55", "neighbours": "O at 1.93, 2.03 and 2.09 Å; nearest metal Zn at 2.76 Å", "from_the_defect_Å": 1.88, "in_the_perfect_film": "O at 1.93, 1.94, 1.98 and 2.11 Å; nearest metal Zn at 2.72 Å", "moved_from_there_Å": 0.17, "spin_in_s,_p_and_d": {"r²SCAN": "0.070 0.050 0.008", "LAK": "0.074 0.053 0.005", "HSE06": "0.076 0.051 0.008"}, "isotropic_coupling_MHz": {"r²SCAN": 323, "LAK": 324, "HSE06": 336}, "principal_values_MHz": {"r²SCAN": [312, 317, 339], "LAK": [313, 318, 341], "HSE06": [326, 330, 353]}}, {"nucleus": "⁶⁷Zn of atom 68", "neighbours": "O at 1.91, 1.99 and 2.06 Å; nearest metal Zn at 2.87 Å", "from_the_defect_Å": 1.91, "in_the_perfect_film": "O at 1.89, 1.96, 2.07 and 2.22 Å; nearest metal Zn at 3.03 Å", "moved_from_there_Å": 0.07, "spin_in_s,_p_and_d": {"r²SCAN": "0.042 0.032 0.012", "LAK": "0.041 0.032 0.012", "HSE06": "0.045 0.033 0.011"}, "isotropic_coupling_MHz": {"r²SCAN": 192, "LAK": 177, "HSE06": 199}, "principal_values_MHz": {"r²SCAN": [184, 189, 205], "LAK": [168, 173, 191], "HSE06": [190, 195, 212]}}, {"nucleus": "¹⁷O of atom 147", "neighbours_(and_how_many_O_each_metal_has)": "Ga at 1.85 Å (4 O), Zn at 1.94 Å (3 O), Zn at 2.02 Å (4 O), Zn at 2.09 Å (3 O)", "from_the_defect_Å": 2.77, "in_the_perfect_film": "Ga at 1.84 Å (4 O), Zn at 1.99 Å (5 O), Zn at 2.05 Å (4 O), Zn at 2.11 Å (4 O)", "moved_from_there_Å": 0.05, "spin_in_s,_p_and_d": {"r²SCAN": "0.008 0.059 0.000", "LAK": "0.008 0.060 0.000", "HSE06": "0.009 0.059 0.000"}, "isotropic_coupling_MHz": {"r²SCAN": -76, "LAK": -76, "HSE06": -77}, "principal_values_MHz": {"r²SCAN": [-64, -64, -100], "LAK": [-65, -65, -99], "HSE06": [-65, -65, -102]}}, {"nucleus": "¹⁷O of atom 138", "neighbours_(and_how_many_O_each_metal_has)": "Ga at 1.79 Å (4 O), Zn at 1.93 Å (3 O), Zn at 1.96 Å (4 O)", "from_the_defect_Å": 3.35, "in_the_perfect_film": "Ga at 1.79 Å (4 O), Zn at 1.93 Å (4 O), Zn at 1.95 Å (4 O)", "moved_from_there_Å": 0.1, "spin_in_s,_p_and_d": {"r²SCAN": "0.005 0.050 0.000", "LAK": "0.005 0.053 0.000", "HSE06": "0.005 0.048 0.000"}, "isotropic_coupling_MHz": {"r²SCAN": -43.1, "LAK": -45.1, "HSE06": -42.4}, "principal_values_MHz": {"r²SCAN": [-32.9, -33.2, -63.3], "LAK": [-35.2, -35.8, -64.4], "HSE06": [-32.4, -32.8, -62.0]}}, {"nucleus": "⁶⁷Zn of atom 49", "neighbours": "O at 1.88, 1.94 and 1.95 Å; nearest metal Zn at 2.82 Å", "from_the_defect_Å": 2.14, "in_the_perfect_film": "O at 1.94, 1.97, 1.98 and 2.05 Å; nearest metal Zn at 2.77 Å", "moved_from_there_Å": 0.21, "spin_in_s,_p_and_d": {"r²SCAN": "0.004 0.005 0.010", "LAK": "0.002 0.005 0.011", "HSE06": "0.005 0.006 0.009"}, "isotropic_coupling_MHz": {"r²SCAN": 18.2, "LAK": 10.0, "HSE06": 19.0}, "principal_values_MHz": {"r²SCAN": [14.6, 17.8, 22.3], "LAK": [6.1, 9.4, 14.5], "HSE06": [15.4, 18.3, 23.2]}}, {"nucleus": "⁶⁷Zn of atom 52", "neighbours": "O at 1.98, 1.99, 2.02 and 2.09 Å; nearest metal Ga at 2.98 Å", "from_the_defect_Å": 4.38, "in_the_perfect_film": "O at 1.99, 1.99, 2.01, 2.12 and 2.47 Å; nearest metal Zn at 2.96 Å", "moved_from_there_Å": 0.06, "spin_in_s,_p_and_d": {"r²SCAN": "0.003 0.001 0.001", "LAK": "0.003 0.001 0.002", "HSE06": "0.003 0.001 0.001"}, "isotropic_coupling_MHz": {"r²SCAN": 14.9, "LAK": 12.9, "HSE06": 13.1}, "principal_values_MHz": {"r²SCAN": [14.3, 14.7, 15.8], "LAK": [12.3, 12.7, 13.8], "HSE06": [12.5, 12.9, 13.8]}}], "ESR_pattern's_standard_deviation_mT": {"whole": {"r²SCAN": 2.7, "LAK": 2.2, "HSE06": 2.1}, "without_the_nucleus_that_adds_most": {"r²SCAN": 1.6, "LAK": 1.2, "HSE06": 1.0}}, "run_times": ["r²SCAN single point with spin, and hyperfine couplings, in VASP (161 atoms): 2,136 s on 16 vCPUs (Intel Xeon).", "LAK single point with spin, and hyperfine couplings, in VASP (161 atoms): 1,458 s on 16 vCPUs (Intel Xeon).", "HSE06 single point with spin, and hyperfine couplings, in VASP (161 atoms): 3,543 s on 32 vCPUs (Intel Xeon)."]}